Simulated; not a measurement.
{"formula": "CaSb2F12", "space_group": "P-1", "property": "refractive index and optical absorption", "method": {"name": "r²SCAN+rVV10 by independent particles, moved to HSE06's gap, without excitons, local fields, phonons or spin–orbit coupling", "program": "dft", "known_error": "In our tests on 54 crystals with direct gaps over 1.2 eV, it missed the refractive index measured below the gap by 3% on average, while Abbe numbers were about a quarter too high, and absorption near the edge was often only half the measured."}, "notes": ["Local fields would lower the index and the absorption most for light polarised perpendicular to its layers. In our tests on four layered semiconductors, that index less the one within the layers was 0.2 to 0.6 too high, so a large birefringence may be half the real one, and a small one many times too small or of the wrong sign. If p, d or f levels of Sb form a band edge, spin–orbit coupling mixes them, which can brighten a weak or forbidden transition, though not one that parity forbids, and can shrink the spread between polarisations.", "The onsets rest on HSE06's gap, which is too narrow in such halides, and leave out excitons, which lower a real edge and so take back part of that error. In our tests on five, that gap lay from 1.5 eV under the measured edge of absorption to 0.3 above it.", "The remaining notes are on the crystal's structure and ground state.", "The gap of a halide in r²SCAN+rVV10 is typically 25 to 35% too narrow, by our tests."], "structure": {"cell": {"a": 5.076, "b": 5.645, "c": 8.608, "alpha": 105.23, "beta": 90.65, "gamma": 115.41}, "sites": [["Ca", "1a", 0, 0, 0], ["Sb", "2i", 0.2349, 0.4784, 0.7255], ["F", "2i", 0.1685, 0.741, 0.2862], ["F", "2i", 0.1938, 0.7225, 0.629], ["F", "2i", 0.2155, 0.7169, 0.9308], ["F", "2i", 0.2929, 0.2723, 0.8587], ["F", "2i", 0.2928, 0.2584, 0.5413], ["F", "2i", 0.3472, 0.2907, 0.216]], "relaxed_in": "r²SCAN+rVV10", "starting_structure": "a guess, made by putting other elements into another crystal's structure, and relaxing or resizing it with learned potentials"}, "values": {"refractive_index_at_long_wavelengths": 1.44, "electronic_permittivity": 2.08, "refractive_index_at_589_nm": 1.45, "birefringence_at_long_wavelengths": 0.008, "birefringence_at_589_nm": 0.009, "abbe_number": 86, "onset_of_direct_absorption_at_1_per_μm_eV": 7.54, "onset_above_band_gap_eV": 0.07, "onset_of_direct_absorption_at_10_per_μm_eV": 8.02, "direct_absorption_at_589_nm_per_μm": 0, "efficiency_of_an_ideal_solar_cell_0.5_μm_thick_by_direct_absorption_percent": 0.0}, "ground_state": {"method": "r²SCAN+rVV10", "program": "dft", "energy_above_hull_meV_per_atom": 0, "magnetic_order": "none"}, "notes_on_the_results": {"notes": ["Every transition is moved up by 1.53 eV, which makes the least direct gap 7.48 eV, as in HSE06. That is also its band gap, to within 0.02 eV.", "The transition across r²SCAN+rVV10's least direct gap, at Γ, is weak: its Kane energy 2|p|²/m is 0.69 eV, as a mean over polarisations. That is summed over the 3 transitions within about 0.03 eV of the lowest. The first transition at that point whose mean Kane energy is 1 eV or more lies 0.21 eV higher.", "Some polarisation reaches 1 per μm at 7.50 eV, and at 7.67 eV all of them do, a spread of 0.17 eV. The first polarisation lies at 45° from a and the last at 41° from b, 89° apart.", "Up to 14 eV, the mean ε₂, smoothed, has peaks of 1.1 at 9.3 eV and 3.3 at 11.9 eV."]}, "run_times": {"this_property": ["HSE06 single point with band energies (15 atoms, 32 k-points, bands at 6 k-points): 20 s on 16 vCPUs (AMD EPYC).", "r²SCAN+rVV10 single point with independent-particle optics, 2 runs (15 atoms, 90 k-points): 14 s (1 k-point for the optics, 37 empty bands) and 94 s (54 empty bands) on 16 vCPUs (AMD EPYC).", "Together these used 34 vCPU-minutes."]}}